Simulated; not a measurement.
{"formula": "Mg2SnO4", "space_group": "Imma", "property": "point defect", "of": {"defect": "Nd on Mg's site", "site": ["Mg", "4e", 0, 0.25, 0.6371]}, "method": {"name": "HSE06 supercell at one k-point, with the atoms held where r²SCAN left them after a search in PBEsol, and corrected for its size, with the 4f electrons of Nd held in the core, as many as Nd³⁺ has", "program": "VASP 6.6.1, with our DFT code for the band gap and the permittivities, and pydefect 0.10.1 for the correction", "known_error": "This sort of defect wasn't checked systematically, but donors' levels deeper than 0.1 eV were 0.3 eV from measured ones on average, and anion vacancies' 0.5 eV; any level at which the 4f shell of Nd gains or loses an electron is missing, and so is any charge that needs one."}, "notes": ["Charges from +1 to −1 were calculated, in a supercell of 84 atoms whose images lie 10.5 Å apart. There, at one mean-value k-point, away from Γ, VASP relaxed twelve defect structures with PBEsol, and then, with r²SCAN, the best at each charge that the defect held. A relaxation stops, often at its first step in the second functional, once it is predicted to gain under 4 meV more in the first or 8 meV in the second, and that gain is counted. One that runs out of steps may have up to 50 meV left. The size correction (after Kumagai and Oba) uses a static permittivity of 7.5 to 8.8 by axis. Of two sites it is on the one that is lowest at a charge of +1, by 1.23 eV in PBEsol. Its other charges were started only there, and on another site its levels may differ.", "Only the nearest neighbours are listed, so longer bonds may be left out.", "The remaining notes are on the crystal's structure and ground state.", "The gap in r²SCAN is typically 20 to 30% too narrow, by our tests."], "caution": "Some of these results are doubtful; see the notes after them.", "values": {"host_band_gap_eV": 4.48, "stable_charges": [1, 0], "transition_levels": [{"charges": "+1/0", "above_valence_band_eV": 4.41, "below_conduction_band_eV": 0.07, "kind": "shallow donor"}]}, "structure": {"cell": {"a": 6.046, "b": 6.216, "c": 8.596}, "sites": [["Mg", "4c", 0.25, 0.25, 0.25], ["Mg", "4e", 0, 0.25, 0.6371], ["Sn", "4a", 0, 0, 0], ["O", "8h", 0, 0.0181, 0.2357], ["O", "8i", 0.2334, 0.25, 0.0037]], "relaxed_in": "r²SCAN", "starting_structure": "a calculated one from the Materials Project"}, "ground_state": {"method": "r²SCAN", "program": "our DFT code", "energy_above_hull_meV_per_atom": 10, "magnetic_order": "none"}, "notes_on_the_results": {"notes": ["VASP then ran HSE06 on two of the defect's structures and on the perfect cell, with the atoms held. Those are the states that were stable in r²SCAN or might become so, and the hybrid hasn't tested any other charge. The valence-band top is the perfect cell's highest level, moved by r²SCAN's step from its k-point to the true top, and the gap of 4.5 eV is HSE06's by our DFT code. These values leave out spin–orbit coupling, which hardly changes the ground state's gap.", "As the Fermi level rises through the gap, the defect's charge goes from +1 to 0. (+1/0) is shallow: no deeper state of its electron was found, and a hydrogen-like model with a calculated band mass of 0.33 free-electron masses binds it by roughly 0.069 eV. No negative state was found to be stable in the gap.", "Counting from the valence-band top, the study from r²SCAN's energies, in the same gap, has (+1/0) shallow, about 0.069 eV from the conduction-band bottom by a hydrogen-like model.", "At a charge of +1, it has 4 O at 2.19 to 2.22 Å, where Mg had 4 O at 2.00 Å.", "In HSE06 some of the charge is in a band at a charge of 0, so that state is left out.", "The 4f electrons of Nd are held in the core, so any band edge, level or trapping that they would bring is left out. At a charge of −1 the extra electrons spread widely from each of the search's usual starting structures that settled in PBEsol, whose conduction band lies too low. So four distorted starting structures were relaxed again at a k-point where that band lies 0.92 eV higher. The lowest structure that kept those electrons localised was relaxed in r²SCAN at the usual k-point, and kept them there too.", "These further numbers aren't settled. A state at a charge of 0 isn't counted, since some of the charge is in a band. If it is counted, then by HSE06's own states, at +1 and 0, (+1/0) lies 0.50 eV inside the conduction band. The energy of so spread an electron depends on the cell. At its one k-point, the perfect crystal's lowest empty level lies 0.78 eV above the conduction-band bottom, and the electron gains up to 0.13 eV by exchange with itself.", "A shallow level's depth isn't the hybrid's own, since the model takes its mass and permittivity from the study in r²SCAN. HSE06 often makes so wide a gap too narrow, by a few tenths of an eV or, in the widest, by over 2 eV, so levels may lie further from one edge or both than is given, and one just inside the true gap may be missed.", "The remaining notes are on the crystal's structure and ground state.", "The crystal lies 10 meV per atom above another structure of this formula, one from Alexandria in space group P4_122."]}, "run_times": {"this_property": ["Our DFT code, r²SCAN single point (14 atoms, 4×4×4 k-mesh): 9 s on 4 vCPUs (AMD EPYC).", "Our DFT code, HSE06 single point with band energies (14 atoms, 3×3×3 k-mesh, bands at 1 k-point): 14 s on 16 vCPUs (AMD EPYC).", "Our DFT code, r²SCAN single point with band energies (14 atoms, 5×5×5 k-mesh, bands at 4 k-points): 11 s on 4 vCPUs (AMD EPYC).", "Our DFT code, r²SCAN DFPT Γ-point phonons, permittivity and Born charges with their ground state (14 atoms, 4×4×4 k-mesh, further k-points of its own for the field's response): 23 s on 16 vCPUs (AMD EPYC).", "pydefect, finite-size charge corrections, 19 runs: 2 to 4 s each on 4 vCPUs (AMD EPYC), summing to 63 s.", "Its runs, timed or not, include those on the perfect crystal, and the semilocal search for the defect's structures."]}}